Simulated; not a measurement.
{"formula": "Ca2Pd(PO4)2", "space_group": "C2/m", "property": "spin–orbit splittings at the band edges", "method": {"name": "r²SCAN with spin–orbit coupling", "program": "dft", "known_error": "In our tests on 11 semiconductors with no atom heavier than tellurium, r²SCAN's split-off energies were typically 5% under the measured ones (in Carrier and Wei, arXiv:cond-mat/0403409), while its gaps are usually too narrow, and its spin splittings have had only one test against measurement (Sakano et al., arXiv:1205.3005)."}, "notes": ["The bands, and so the gap, were made self-consistent with spin–orbit coupling, with no atom moved.", "The crystal has an inversion, which with time reversal keeps every level twofold, so no band's spins are split.", "Coordinates of k are in the reciprocal axes of the conventional cell.", "The remaining notes are on the crystal's structure and ground state.", "In our tests on compounds of Rh, Ir, Pd, Pt or Au with oxygen or a halogen, the gap in r²SCAN was typically 30 to 50% narrower than HSE06's, which may itself be too wide."], "structure": {"cell": {"a": 11.203, "b": 5.095, "c": 6.298, "beta": 107.99}, "sites": [["Ca", "4i", 0.3349, 0, 0.2786], ["Pd", "2a", 0, 0, 0], ["P", "4i", 0.3465, 0, 0.7756], ["O", "4i", 0.2147, 0, 0.6108], ["O", "4i", 0.4478, 0, 0.6629], ["O", "8j", 0.1425, 0.258, 0.0656]], "relaxed_in": "r²SCAN", "starting_structure": "a calculated one, made by putting other elements into a structure from the Materials Project or the Crystallography Open Database and relaxing it with the learned potential PET-OMat"}, "values": {"r²SCAN_gap_without_the_coupling_eV": 2.01, "r²SCAN_gap_with_the_coupling_eV": 1.98, "valence_top_at": "near k = (0.67, 0.5, −0.42)", "conduction_bottom_at": "near k = (0.01, 0.48, 0.49)", "valence_spin_splitting_meV": 0, "valence_spin_splitting_coefficient_α_eV_Å": 0, "conduction_spin_splitting_meV": 0, "conduction_spin_splitting_coefficient_α_eV_Å": 0}, "ground_state": {"method": "r²SCAN", "program": "dft", "energy_above_hull_meV_per_atom": 37, "magnetic_order": "none"}, "notes_on_the_results": {"notes": ["Without the coupling, neither edge is a threefold level that lies clear of the other bands, so no split-off energy is given."]}, "run_times": {"this_property": ["r²SCAN+SOC single point with band energies (13 atoms, 50 k-points, with a search for the band edges over many further k-points): 15 s on 16 vCPUs (AMD EPYC)."]}}